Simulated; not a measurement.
{"formula": "TiNbP", "space_group": "Pnma", "property": "electric field gradients and quadrupole couplings", "method": {"name": "r²SCAN", "program": "dft", "known_error": "In our tests on 74 crystals, 83 quadrupole couplings of various elements lay typically 10% from the measured ones, and within 25% four times in five, though small ones can be far off."}, "notes": ["The gradients are for atoms at rest. Vzz is the tensor's principal value of largest size. A coupling is the size of eQVzz/h, for the isotope's tabulated quadrupole moment Q (Stone, IAEA, INDC(NDS)-0833, 2021)."], "caution": "Some of these results are doubtful; see the notes after them.", "structure": {"cell": {"a": 6.478, "b": 3.464, "c": 8.013}, "sites": [["Ti", "4c", 0.1425, 0.25, 0.0625], ["Nb", "4c", 0.0354, 0.25, 0.6736], ["P", "4c", 0.2594, 0.25, 0.3617]], "relaxed_in": "r²SCAN", "starting_structure": "a guess, made by putting other elements into another crystal's structure, and relaxing or resizing it with learned potentials"}, "values": {"sites": {"Ti": {"Vzz_1e21_V_per_m2": -1.34, "asymmetry": 0.91, "isotope": "49Ti", "quadrupole_coupling_size_MHz": 7.97, "highest_NQR_line_MHz": 1.56}, "Nb": {"Vzz_1e21_V_per_m2": -1.98, "asymmetry": 0.37, "Vzz_axis": "at 60° to its shortest bond (to P)", "isotope": "93Nb", "quadrupole_coupling_size_MHz": 15.3, "highest_NQR_line_MHz": 2.53}, "P": {"Vzz_1e21_V_per_m2": 2.78, "asymmetry": 0.25}}}, "ground_state": {"method": "r²SCAN", "program": "dft", "energy_above_hull_meV_per_atom": 0, "magnetic_order": "none"}, "notes_on_the_results": {"notes": ["By Löwdin's projections, Nb's d orbitals hold 4.48 electrons, and dxy + dx²−y² − (dxz + dyz)/2 − dz² is −0.15, with z along the axis of Vzz. These counts move charge from anions to cations, so they compare only between sites with like neighbours, and to about 0.03 electron. A positive imbalance makes Vzz more positive, but uneven p orbitals, which aren't counted, often outweigh it.", "At Ti and P, a coarser mesh of k-points may change the gradient by up to a quarter, or by 0.04 × 10²¹ V/m² where it is small.", "Where the asymmetry is near 1, Vzz's sign and axis say little.", "The remaining notes are on the crystal's structure and ground state.", "Learned potentials relaxed some other structures of this formula and put them higher, and DFT didn't calculate them, so one may still be lower."]}, "run_times": {"this_property": ["r²SCAN single point with electric field gradients, 2 runs (12 atoms): 8 s (504 k-points) and 11 s (1,092 k-points) on 16 vCPUs (AMD EPYC).", "r²SCAN single point (12 atoms, 504 k-points): 11 s on 16 vCPUs (AMD EPYC).", "Together these used 8.0 vCPU-minutes."]}}